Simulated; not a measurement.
{"formula": "Au2SnBi", "space_group": "R3m", "property": "Bader charges", "method": {"name": "r²SCAN+rVV10, with Bader's analysis of the density", "program": "our DFT code", "known_error": "In our tests on over 100 crystals, our DFT code's and VASP's mean charges of an element differed by 0.01 e in the median, and by about 0.3 e at most, in perchlorates, where our DFT code's match a calculation with all the electrons."}, "notes": ["A Bader charge is not an oxidation state: in a salt it's usually smaller, and in an alloy it also counts how the atoms share the space.", "Our own script averages the atoms' charges, and gives any maximum of the density on a bond between two like atoms of a non-metal or metalloid to those atoms.", "Electrons between the atoms, as in an electride, count as an atom's unless the density has a maximum there.", "The values leave out spin–orbit coupling."], "values": {"mean_charges_e": {"Au": -0.67, "Sn": 0.76, "Bi": 0.58}, "mean_basin_volumes_Å3": {"Au": 25.5, "Sn": 20.9, "Bi": 25.3}}, "structure": {"cell": {"a": 4.142, "c": 19.633}, "sites": [["Au", "3a", 0, 0, 0], ["Au", "3a", 0, 0, 0.152], ["Sn", "3a", 0, 0, 0.4076], ["Bi", "3a", 0, 0, 0.5784]], "relaxed_in": "r²SCAN+rVV10", "starting_structure": "a calculated one from the Alexandria database"}, "ground_state": {"method": "r²SCAN+rVV10", "program": "our DFT code", "energy_above_hull_meV_per_atom": 73, "magnetic_order": "none"}, "notes_on_the_results": {"notes": ["The remaining notes are on the crystal's structure and ground state.", "The crystal lies 73 meV per atom above another structure of this formula, one from Alexandria in space group Pmmn."]}, "run_times": {"this_property": ["Our DFT code, r²SCAN+rVV10 single point with Bader charges (4 atoms, 2,560 k-points): 26 s on 4 vCPUs (AMD EPYC)."]}}